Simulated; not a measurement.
{"formula": "Sr3CoMn2O9", "space_group": "C2/m", "property": "magnetic ordering temperature, exchange couplings and magnons", "method": {"name": "r²SCAN linear response, with a classical Monte Carlo", "program": "The DFT code and UppASD 6.0.2", "known_error": "For each of ten metals of 3d elements in our tests, it gave too high an ordering temperature, by a factor of up to two, and for SrFeO₃ by four."}, "notes": ["These values belong to the calculated collinear order, which may well not be the real one, and another order would have others.", "The spins are turned slightly, with all the electrons free to relax, and the energy is mapped on E = −Σ J e·e over pairs of unit vectors, so a positive J favours parallel spins.", "The response is on a k-mesh of 486 points, with 162 empty bands and a smearing of 0.1 eV.", "The response leaves out the U with which the crystal was relaxed.", "The model leaves out anisotropy, which can hold a collinear order against a small gain.", "The Curie–Weiss temperature is much rougher than an ordering temperature, and can have the wrong sign where couplings compete.", "A coupling's neighbours are the number of such pairs that an atom of its first site has, on average.", "An element's sites are numbered as they come in the structure.", "The remaining notes are on the crystal's structure and ground state.", "r²SCAN+U can choose the wrong magnetic order, or give one to a crystal that really has none.", "With a U, an order of the d orbitals can distort a crystal far more than it really does."], "caution": "Some of these results are doubtful; see the notes after them.", "structure": {"cell": {"a": 9.447, "b": 5.399, "c": 6.674, "beta": 90.36}, "sites": [["Sr", "2a", 0, 0, 0], ["Sr", "4i", 0.3333, 0, 0.6666], ["Co", "2c", 0, 0, 0.5], ["Mn", "4i", 0.3333, 0, 0.1673], ["O", "2b", 0, 0.5, 0], ["O", "4e", 0.25, 0.25, 0], ["O", "4i", 0.1728, 0, 0.328], ["O", "8j", 0.0839, 0.2533, 0.6712]], "relaxed_in": "r²SCAN+U (U = 2.3 eV on Co and 1.7 eV on Mn)", "starting_structure": "a calculated one from the Alexandria database"}, "values": {"curie_temperature_K": null, "mean_field_temperature_K": null, "curie_weiss_temperature_K": 265, "model_keeps_the_order": false, "magnon_bandwidth_meV": null, "mean_spins_with_what_they_induce_μB": {"Co": 4.52, "Mn": 3.22}, "chief_couplings": [{"pair": "Co–Mn", "distance_Å": 3.83, "neighbours": 4, "J_meV": 16.4}, {"pair": "Co–Mn", "distance_Å": 3.86, "neighbours": 2, "J_meV": 28.2}, {"pair": "Co–Mn", "distance_Å": 5.45, "neighbours": 2, "J_meV": -1.9}, {"pair": "Co–Mn", "distance_Å": 5.45, "neighbours": 4, "J_meV": -1.0}, {"pair": "Mn–Mn", "distance_Å": 3.84, "neighbours": 2, "J_meV": -19.8}, {"pair": "Mn–Mn", "distance_Å": 3.87, "neighbours": 1, "J_meV": -13.4}, {"pair": "Mn–Mn", "distance_Å": 5.44, "neighbours": 1, "J_meV": -4.2}, {"pair": "Mn–Mn", "distance_Å": 5.44, "neighbours": 2, "J_meV": -3.1}, {"pair": "Mn–Mn", "distance_Å": 5.44, "neighbours": 4, "J_meV": -1.1}, {"pair": "Co–Co", "distance_Å": 5.44, "neighbours": 4, "J_meV": 3.4}]}, "ground_state": {"method": "r²SCAN+U", "program": "dft", "energy_above_hull_meV_per_atom": 49, "magnetic_order": "ferromagnetic", "kind_of_order_is_decided_in_this_method": false}, "notes_on_the_results": {"notes": ["An oxide or a halide without a gap is often a false metal, whose couplings can be far from the real crystal's.", "In this calculation it is a metal. The moments on O1 (0.18 μB), O2 (0.17 μB), O4 (0.26 μB) and O3 (0.22 μB) count as induced, and not as spins.", "All of one atom's couplings add up to: Co +147, Mn +1.33 meV. The model fades them out between 7 and 14 Å, and each sum is of the faded ones, though the chief couplings are given whole.", "Cooled in UppASD, the model ends in another collinear order, 28 meV per spin below this order. That gain is 53.1% of the cooled state's energy. In that state the Mn–Mn pairs at 3.84 Å that are parallel in this order have a mean cosine of −1.00, and the Mn–Mn pairs at 3.87 Å that are parallel in this order have a mean cosine of −1.00.", "In a classical Monte Carlo (UppASD) the cooled state orders at 274 K, against 422 K in mean field. Since that state isn't the collinear order that was calculated, neither of its temperatures is given as a value. Couplings from small turns may not hold so far from the calculated order, so they suggest only that turning some spins would lower it.", "The remaining notes are on the crystal's structure and ground state.", "The crystal's structure is within 0.1 Å of space group P-3m1.", "The crystal's relaxation began in space group P-3m1 with 15 atoms in the primitive cell, and didn't keep that symmetry.", "The ground state's Fermi level lies about 0.4 eV below a gap of about 0.6 eV, with 1 hole between them for every 15 atoms.", "The crystal comes out as a metal with its U, which suits insulators: a U favours moments, and an order of charges or orbitals that would open a gap can be missed."]}, "run_times": {"this_property": ["r²SCAN single point (15 atoms, 90 k-points, spin-polarised, light settings): 22 s on 4 vCPUs (AMD EPYC).", "r²SCAN single point with exchange couplings (15 atoms, 486 k-points, spin-polarised): 38 min on 16 vCPUs (AMD EPYC).", "UppASD, classical Heisenberg Monte Carlo temperature scan with the model's ground state (3 spins and 303 couplings per cell, supercells of some thousands of spins): 32 s on 16 vCPUs (AMD EPYC).", "Together these used 10 vCPU-hours."]}}